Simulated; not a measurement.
{"formula": "AlSb", "space_group": "P6_3mc", "property": "lattice thermal conductivity", "of": {"temperature_K": 300}, "method": {"name": "the phonons' Boltzmann equation with three-phonon, four-phonon and isotope scattering, and wave-like tunnelling between branches, on forces from r²SCAN+rVV10", "program": "The DFT code, phono3py 4.13 and FourPhonon 1.3, with our own scripts for the force constants", "known_error": "In our test of r²SCAN near 300 K on 44 crystals that are bonded in three dimensions, it lay typically 13% above single crystals' measured values and 50% above polycrystals', and one in ten was off by a factor of 2."}, "notes": ["The conductivity is a mean over directions, for the perfect lattice as it is at 0 K, whether or not that survives to this temperature.", "The force constants were fitted to the forces in 108 randomly displaced supercells, with Born charges found by perturbation theory with r²SCAN.", "The strongest bonds set the cubic forces' share, which says little of a loosely held atom.", "The carriers' medians are weighted by the heat that each mode carries, and that of the free path needn't be the product of the other two. These medians follow whichever modes still carry the heat, so more scattering can raise them.", "Branches are counted from the lowest at each wavevector.", "The phonons' mesh has 3,971 wavevectors, and a listed mode's share of the heat is that of all its equivalent wavevectors together. The modes nearest Γ also stand for the longer waves that the mesh misses, so their shares, and those of the lowest frequencies, depend on the mesh. The four-phonon rates are sampled at random, so the lifetime and share of a mode that is scattered mostly that way can be far off.", "The grains' walls are taken to scatter every phonon. The values by axis within one grain have the bulk crystal's tunnelling.", "Wavevectors q are in the reciprocal axes of the conventional cell.", "The values leave out spin–orbit coupling.", "The remaining notes are on the crystal's structure and ground state.", "The gap in r²SCAN+rVV10 is typically 20 to 30% too narrow, by our tests.", "With spin–orbit coupling a gap in r²SCAN+rVV10 is usually too narrow, so it needn't be nearer the real one than the gap without."], "caution": "Some of these results are doubtful; see the notes after them.", "values": {"conductivity_W_per_m_K": 45, "conductivity_by_axis_W_per_m_K": {"a": 46, "b": 46, "c": 44}, "isotopically_pure_conductivity_W_per_m_K": 47, "conductivity_in_100_nm_grains_W_per_m_K": 15, "conductivity_by_axis_within_one_100_nm_grain_W_per_m_K": {"a": 15, "b": 15, "c": 14}, "frequency_below_which_heat_is_carried_in_100_nm_grains_cm-1": {"50%": 74, "90%": 124}, "percent_of_heat_by_the_lowest_three_branches_in_100_nm_grains": 55, "lattice_thermal_diffusivity_mm2_per_s": 35, "isochoric_heat_capacity_MJ_per_m3_K": 1.29, "heat_carriers": {"median_free_path_nm": 270, "median_speed_km_per_s": 2.4, "median_lifetime_ps": 90, "percent_of_heat_capacity_that_carries_half_the_heat": 2.9}, "frequency_below_which_heat_is_carried_cm-1": {"50%": 58, "90%": 100}, "percent_of_heat_by_frequency_cm-1": {"0 to 20": 7, "20 to 40": 22, "40 to 60": 22, "60 to 80": 22, "80 to 100": 16, "100 to 120": 6, "over 120": 4}, "percent_of_heat_by_branch": {"1": 21, "2": 25, "3": 22, "4": 12, "5": 17, "6": 1, "7 to 12": 2}, "modes_that_carry_the_most_heat": [{"branch": 3, "at": "q = (1/19, 0, 1/11)", "equivalent_wavevectors": 12, "frequency_cm-1": 30, "speed_km_per_s": 4.6, "lifetime_ps": 470, "percent_of_heat": 3.6}, {"branch": 3, "at": "q = (1/19, 0, 0)", "equivalent_wavevectors": 6, "frequency_cm-1": 23, "speed_km_per_s": 4.8, "lifetime_ps": 600, "percent_of_heat": 3.0}, {"branch": 2, "at": "q = (1/19, 0, 1/11)", "equivalent_wavevectors": 12, "frequency_cm-1": 19, "speed_km_per_s": 3.0, "lifetime_ps": 610, "percent_of_heat": 2.0}, {"branch": 3, "at": "q = (1/19, 0, 2/11)", "equivalent_wavevectors": 12, "frequency_cm-1": 47, "speed_km_per_s": 4.7, "lifetime_ps": 240, "percent_of_heat": 1.5}, {"branch": 1, "at": "q = (1/19, 0, 1/11)", "equivalent_wavevectors": 12, "frequency_cm-1": 16, "speed_km_per_s": 2.5, "lifetime_ps": 590, "percent_of_heat": 1.4}, {"branch": 2, "at": "q = (1/19, 0, 0)", "equivalent_wavevectors": 6, "frequency_cm-1": 13, "speed_km_per_s": 2.6, "lifetime_ps": 920, "percent_of_heat": 1.3}, {"branch": 3, "at": "q = (1/19, 1/19, 1/11)", "equivalent_wavevectors": 12, "frequency_cm-1": 42, "speed_km_per_s": 4.3, "lifetime_ps": 220, "percent_of_heat": 1.3}, {"branch": 3, "at": "q = (0, 0, 1/11)", "equivalent_wavevectors": 2, "frequency_cm-1": 23, "speed_km_per_s": 5.3, "lifetime_ps": 570, "percent_of_heat": 1.1}], "heat_capacity_weighted_anharmonic_linewidth_percent_of_frequency": 0.2, "cubic_forces_at_classical_thermal_displacements_percent_of_harmonic": 17, "four_phonon_percent_of_heat_carrying_phonons_scattering": 22, "tunnelling_percent_of_conductivity": 0}, "measured": ["Measured on AlSb (F-43m): thermal conductivity 0.56 W/(cm K).", "Measured on AlSb (cubic, F-43m): thermal conductivity 0.57 W/(cm K) (300 K).", "Measured on AlSb (zincblende, F-43m): thermal conductivity 0.56 W/(cm K) (polycrystal, 300 K, large grain).", "Measured on AlSb (F-43m): thermal conductivity 57 W/(m K) (300 K, handbook value).", "Measured on AlSb (F-43m): thermal conductivity 60 W/(m K) (298 K, undoped)."], "structure": {"cell": {"a": 4.339, "c": 7.156}, "sites": [["Al", "2b", "1/3", "2/3", 0], ["Sb", "2b", "1/3", "2/3", 0.3736]], "relaxed_in": "r²SCAN+rVV10", "starting_structure": "a calculated one from the Materials Project"}, "ground_state": {"method": "r²SCAN+rVV10", "program": "dft", "energy_above_hull_meV_per_atom": 7, "magnetic_order": "none"}, "notes_on_the_results": {"notes": ["The conductivity would be 67% higher without four-phonon scattering, and 1% higher in the relaxation-time approximation. The rise without four-phonon scattering is more than those collisions' share suggests, partly since it rests on modes with little other scattering, which are sampled coarsely.", "Our own correction for the longest sound waves, which phono3py's mesh samples poorly, gives 6% of the conductivity.", "By the fitted force constants, the lowest optical mode at Γ is 49 cm⁻¹, moving the atoms mostly perpendicular to c, with 83% of its kinetic energy on Sb and 17% on Al; and the lowest mode of the waves that double the cell, at A, is 42 cm⁻¹, moving the atoms mostly perpendicular to c, with 83% of its kinetic energy on Sb and 17% on Al.", "A separate calculation of its harmonic spectrum, by frozen waves, found no imaginary mode at its own wavevectors.", "The remaining notes are on the crystal's structure and ground state.", "The crystal lies 7 meV per atom above another structure of this formula, a measured one (COD 9008832) in space group F-43m."]}, "run_times": {"this_property": ["Drawing of randomly displaced supercells: 1 s on 4 vCPUs (Intel Xeon).", "r²SCAN+rVV10 single point, 66 runs: from 7 s (28 atoms, 8 k-points) to 14 s (32 atoms, 18 k-points) on 16 vCPUs (AMD EPYC), summing to 11 min.", "r²SCAN+rVV10 single point, 46 runs: from 9 s (16 atoms, 12 k-points) to 19 s (20 atoms, 16 k-points) on 4 vCPUs (AMD EPYC), summing to 10 min.", "r²SCAN DFPT permittivity and Born charges with their ground state (4 atoms, 245 k-points, 600-point k-mesh for the density and further k-points of its own for the field's response): 35 s on 4 vCPUs (AMD EPYC).", "phono3py and FourPhonon, phonon Boltzmann transport with three-phonon scattering and randomly sampled four-phonon processes, after a fit of force constants to given forces (4 atoms, 3,971 three-phonon q-points): 4.0 min on 16 vCPUs (AMD EPYC).", "Together these used 4.8 vCPU-hours."]}}